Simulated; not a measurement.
{"material": "amorphous As₄₆Ge₂₁Se₃₃", "nominal_atomic_percent": {"As": 46.0, "Ge": 21.0, "Se": 33.0}, "how_its_cells_were_made": "A learned potential (a NEP) cooled 6 melts of about 100 atoms (starting temperature 1200 K) at 0.7 K/ps, under 0.3 GPa, and another, PET-MAD, annealed them. VASP, in r²SCAN+rVV10 without spin, then relaxed each glass's atoms and volume at 0 K. The melts were cooled under a load, which was chosen to bring six trial glasses near their measured densities. So fast a quench leaves more disorder than a real glass has, and the composition may really crystallise or unmix.", "cell": "Number 1 of 6. One cell's values scatter about the glass's.", "atoms_in_the_cell": {"As": 46, "Ge": 21, "Se": 33}, "structure": {"method": "A learned potential's quench, last relaxed in r²SCAN+rVV10 by our DFT code.", "cubic_cell_side_angstrom": 14.022, "positions_angstrom": {"As": [[11.68, 2.09, 5.63], [11.0, 0.45, 3.9], [8.58, 10.04, 0.55], [8.51, 13.14, 9.1], [5.31, 4.03, 6.66], [9.33, 8.92, 12.53], [0.51, 13.21, 0.02], [6.77, 5.95, 6.16], [6.0, 7.06, 9.59], [6.79, 6.33, 13.93], [6.15, 10.69, 7.27], [8.99, 3.96, 12.21], [13.49, 12.65, 5.88], [12.57, 11.37, 2.43], [8.47, 6.05, 1.74], [12.54, 3.79, 12.28], [11.01, 12.47, 5.34], [0.54, 11.71, 3.85], [10.41, 4.69, 1.03], [10.86, 5.5, 12.74], [13.18, 1.88, 8.5], [7.86, 5.78, 8.53], [12.63, 13.77, 12.49], [9.49, 1.87, 6.77], [3.22, 10.52, 12.78], [5.8, 2.61, 13.78], [9.49, 2.52, 0.17], [5.93, 1.91, 5.48], [6.8, 13.1, 7.38], [4.71, 1.39, 9.98], [10.58, 12.41, 12.45], [1.69, 9.41, 1.13], [5.15, 4.85, 10.4], [4.62, 13.41, 8.58], [5.07, 7.37, 7.3], [1.68, 6.27, 5.85], [3.52, 1.67, 13.95], [4.81, 1.79, 3.27], [11.05, 4.14, 4.4], [13.74, 10.87, 0.32], [2.5, 3.36, 12.48], [8.67, 1.12, 4.58], [5.21, 11.51, 13.99], [6.62, 3.63, 8.76], [5.32, 4.65, 1.04], [2.83, 4.88, 9.6]], "Ge": [[0.95, 8.09, 7.42], [4.08, 0.59, 6.54], [5.4, 7.8, 3.3], [6.12, 10.46, 4.79], [3.45, 5.53, 7.35], [11.83, 1.81, 13.62], [12.61, 8.95, 2.72], [11.61, 10.07, 11.99], [0.5, 3.83, 13.79], [4.85, 13.34, 3.31], [8.97, 10.76, 9.37], [11.89, 3.6, 9.88], [2.02, 10.13, 9.56], [3.38, 5.31, 13.71], [10.26, 13.68, 7.44], [12.25, 6.13, 7.21], [2.64, 2.47, 9.13], [9.82, 8.15, 1.66], [1.01, 7.68, 13.29], [2.02, 12.58, 12.18], [3.85, 0.22, 11.99]], "Se": [[9.77, 12.14, 0.68], [3.59, 12.69, 5.23], [14.0, 4.67, 6.49], [6.69, 1.56, 1.76], [10.72, 8.21, 3.91], [12.02, 5.98, 9.58], [11.23, 10.25, 9.54], [8.27, 9.62, 7.39], [2.13, 1.93, 6.84], [12.04, 7.89, 0.64], [0.83, 8.43, 3.22], [8.84, 3.4, 3.74], [5.53, 8.11, 0.94], [0.79, 12.04, 10.21], [0.71, 1.71, 10.36], [4.06, 9.68, 3.91], [4.16, 10.22, 10.58], [11.99, 13.92, 9.1], [7.45, 8.53, 4.31], [7.67, 10.08, 11.22], [10.23, 5.29, 6.37], [9.7, 2.7, 10.28], [1.29, 5.74, 1.01], [4.56, 5.83, 4.09], [6.96, 12.23, 3.39], [0.86, 8.05, 9.81], [3.38, 7.16, 12.33], [3.6, 12.62, 1.4], [13.42, 2.45, 1.35], [12.72, 8.36, 6.63], [0.23, 0.08, 4.14], [2.22, 10.08, 7.18], [5.93, 13.15, 12.42]]}}, "density": {"method": "The volume that VASP's r²SCAN+rVV10 gave after the learned potential's quench.", "known_error": "It was about 4% under the measured density in 32 chalcogenide glasses and films.", "g_per_cm3": 4.56}, "thermal_conductivity": {"method": "Calculated by the harmonic theory of Allen and Feldman, in r²SCAN+rVV10 without spin, by our plane-wave PAW DFT code. That relaxed the cell's atoms again at its volume, to 0.003 eV/Å, and found its force constants by perturbation theory, at 300 eV and Γ. They were interpolated to 4×4×4 wavevectors, with the long-ranged forces of the Born charges. A mode's diffusivity sums its couplings to the others by the heat flux, and we gave that sum's delta function a Gaussian's standard deviation of 0.46 meV, which is four spacings of the lower half of the modes. The modes have Bose–Einstein statistics, and the structure is frozen at every temperature. Anharmonicity, the long free paths of sound waves, any electrons' heat and a film's interfaces are left out.", "known_error": "It usually reads low, and it failed its check on changes. For about 35 chalcogenide glasses and films at room temperature, it gave a median of about 0.75 of the measured value, and 0.6 to 1.15 for eight in ten. Most bulk selenides read about 0.7, as did Ge₂Sb₂Te₅, the best-measured film, while one laboratory's films and two Te-rich glasses mostly read high. It followed the changes among bulk Ge–Ga–Se glasses, but among like tellurides it did worse than assuming none. Other temperatures are unchecked, and many such glasses soften or crystallise below 600 K.", "at_300_k_w_per_m_k": 0.152, "along_x_y_and_z_at_300_k_w_per_m_k": [0.143, 0.168, 0.145], "by_temperature_w_per_m_k": {"100 K": 0.136, "150 K": 0.145, "200 K": 0.149, "250 K": 0.151, "300 K": 0.152, "400 K": 0.153, "500 K": 0.154, "600 K": 0.154}}, "dielectric_response": {"method": "Perturbation theory in r²SCAN+rVV10 by our DFT code, on one shifted k-point, with the ions' part from the harmonic modes at Γ. One soft mode can dominate that part in a cell.", "known_error": "These weren't checked against measurements, and defect levels in a quenched cell's gap can inflate them. In 99 chalcogenide cells the electronic constant was a median 6% above that of a method in VASP, and the static one 9%. In this cell, the program warned that the k-points may be too few for this response.", "electronic_dielectric_constant": 9.7, "static_dielectric_constant": 12.1, "mean_born_charges_e": {"As": 0.16, "Ge": 2.0, "Se": -1.5}}, "run_times": ["r²SCAN+rVV10 relaxation, perturbation theory with a field and Allen–Feldman sums in our DFT code (100 atoms): 909 s on 16 vCPUs (AMD EPYC)."]}